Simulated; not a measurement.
{"series": "Wet etching by H₃PO₄, with no further water molecules: Si(OH)₃ bound to N", "what_changes": "the group that leaves", "about": "These values are gathered from the members' own records, and the series may have further members that aren't given here. A pair of members is compared in the methods that have both. The methods disagree on it if two put it in opposite orders, each by more than any stated margin, and it's otherwise too close to tell if one is within that margin. Signs are counted likewise. A percentage is null where the mean size is within the margin. Agreement between methods doesn't show that they're right.", "quantities": [{"quantity": "the free-energy barrier at 25 °C, in kJ/mol, as the largest rise from the separate reactants, their complex or an intermediate", "methods_and_checks": ["Each cluster is a free molecule, whose name gives the bond that breaks after a dash, or as atoms 1 and 2 of its SMILES, and one step's rate isn't a film's etch rate. The functionals' values are def2-TZVPD single points by PySCF 2.15.1, in SMD water unless another continuum is named, on B3LYP-D4's structures, which a learned potential proposed, and with B3LYP-D4's vibrations. Any CCSD(T) is Psi4 1.11's DLPNO, with MP2's correction to the basis limit and ωB97M-V's solvation. The separate reactants are the cluster alone, and the etchant with its waters, each at 1 mol/L but for water, which is pure. Every method's barrier is along the path whose top is the lowest found by ωB97M-V, though it may start from a minimum beside that path, and every method's highest free energy is on that same path, which needn't be the lowest by the other methods. These calculations missed their check against measurements. ωB97M-V's barriers are 13 kJ/mol (17%) off on average for molecules in water, and order 49 of 53 clearly different pairs rightly, but its differences are about as far off as the measured ones are large. Against films' etch rates it's 27 kJ/mol (30%) off for Si, Ge and their compounds, and 44 (54%) too low for metals' oxides. It orders only 24 of 35 clear pairs of films rightly, and wrongly makes nitride faster than silica in dilute HF, and Ge slower than Si in H₂O₂."], "members": [{"member": "Si(OH)₃–NH₂", "note": "Associative.", "ωB97M-V": 21.8, "PBE0-D3(BJ)": 24.3, "r²SCAN-D4": 23.6, "LC-ωPBE-D3(BJ)": 28.3, "CCSD(T)": 22.6, "ωB97M-V in C-PCM": 14.7}, {"member": "Si(OH)₃–NHSiH₃", "note": "Associative.", "ωB97M-V": 31.1, "PBE0-D3(BJ)": 26.3, "r²SCAN-D4": 24.5, "LC-ωPBE-D3(BJ)": 28.6, "CCSD(T)": 34.8, "ωB97M-V in C-PCM": 34.6}], "agreement": {"margin": 4.0, "all methods": {"on_each_member's_sign": {"agree": 2, "disagree": 0}, "on_each_pair's_order": {"agree": 0, "disagree": 0, "too_close_to_tell": 1}}, "PBE0-D3(BJ) against ωB97M-V": {"on_each_member's_sign": {"agree": 2, "disagree": 0}, "on_each_pair's_order": {"agree": 0, "disagree": 0, "too_close_to_tell": 1}, "mean_difference": -1.15, "mean_absolute_difference_as_percent_of_the_mean_size": 13.8, "mean_absolute_difference_in_changes_between_members_as_percent_of_their_mean_size": 78.5}, "r²SCAN-D4 against ωB97M-V": {"on_each_member's_sign": {"agree": 2, "disagree": 0}, "on_each_pair's_order": {"agree": 0, "disagree": 0, "too_close_to_tell": 1}, "mean_difference": -2.4, "mean_absolute_difference_as_percent_of_the_mean_size": 15.9, "mean_absolute_difference_in_changes_between_members_as_percent_of_their_mean_size": 90.3}, "LC-ωPBE-D3(BJ) against ωB97M-V": {"on_each_member's_sign": {"agree": 2, "disagree": 0}, "on_each_pair's_order": {"agree": 0, "disagree": 0, "too_close_to_tell": 1}, "mean_difference": 2.0, "mean_absolute_difference_as_percent_of_the_mean_size": 17.0, "mean_absolute_difference_in_changes_between_members_as_percent_of_their_mean_size": 96.8}, "CCSD(T) against ωB97M-V": {"on_each_member's_sign": {"agree": 2, "disagree": 0}, "on_each_pair's_order": {"agree": 1, "disagree": 0}, "mean_difference": 2.25, "mean_absolute_difference_as_percent_of_the_mean_size": 8.5, "mean_absolute_difference_in_changes_between_members_as_percent_of_their_mean_size": 31.2}, "ωB97M-V in C-PCM against ωB97M-V": {"on_each_member's_sign": {"agree": 2, "disagree": 0}, "on_each_pair's_order": {"agree": 1, "disagree": 0}, "mean_difference": -1.8, "mean_absolute_difference_as_percent_of_the_mean_size": 20.0, "mean_absolute_difference_in_changes_between_members_as_percent_of_their_mean_size": 114.0}}}, {"quantity": "the path's highest free energy above the separate reactants at 25 °C, in kJ/mol", "methods_and_checks": ["Each cluster is a free molecule, whose name gives the bond that breaks after a dash, or as atoms 1 and 2 of its SMILES, and one step's rate isn't a film's etch rate. The functionals' values are def2-TZVPD single points by PySCF 2.15.1, in SMD water unless another continuum is named, on B3LYP-D4's structures, which a learned potential proposed, and with B3LYP-D4's vibrations. Any CCSD(T) is Psi4 1.11's DLPNO, with MP2's correction to the basis limit and ωB97M-V's solvation. The separate reactants are the cluster alone, and the etchant with its waters, each at 1 mol/L but for water, which is pure. Every method's barrier is along the path whose top is the lowest found by ωB97M-V, though it may start from a minimum beside that path, and every method's highest free energy is on that same path, which needn't be the lowest by the other methods. These calculations missed their check against measurements. ωB97M-V's barriers are 13 kJ/mol (17%) off on average for molecules in water, and order 49 of 53 clearly different pairs rightly, but its differences are about as far off as the measured ones are large. Against films' etch rates it's 27 kJ/mol (30%) off for Si, Ge and their compounds, and 44 (54%) too low for metals' oxides. It orders only 24 of 35 clear pairs of films rightly, and wrongly makes nitride faster than silica in dilute HF, and Ge slower than Si in H₂O₂."], "members": [{"member": "Si(OH)₃–NH₂", "ωB97M-V": -6.9, "PBE0-D3(BJ)": -13.1, "r²SCAN-D4": -16.8, "LC-ωPBE-D3(BJ)": -9.7, "CCSD(T)": -4.3, "ωB97M-V in C-PCM": -3.7}, {"member": "Si(OH)₃–NHSiH₃", "ωB97M-V": 31.1, "PBE0-D3(BJ)": 26.3, "r²SCAN-D4": 24.5, "LC-ωPBE-D3(BJ)": 28.6, "CCSD(T)": 34.8, "ωB97M-V in C-PCM": 34.6}], "agreement": {"margin": 4.0, "all methods": {"on_each_member's_sign": {"agree": 1, "disagree": 0, "too_close_to_tell": 1}, "on_each_pair's_order": {"agree": 1, "disagree": 0}}, "PBE0-D3(BJ) against ωB97M-V": {"on_each_member's_sign": {"agree": 2, "disagree": 0}, "on_each_pair's_order": {"agree": 1, "disagree": 0}, "mean_difference": -5.5, "mean_absolute_difference_as_percent_of_the_mean_size": 28.9, "mean_absolute_difference_in_changes_between_members_as_percent_of_their_mean_size": 3.7}, "r²SCAN-D4 against ωB97M-V": {"on_each_member's_sign": {"agree": 2, "disagree": 0}, "on_each_pair's_order": {"agree": 1, "disagree": 0}, "mean_difference": -8.25, "mean_absolute_difference_as_percent_of_the_mean_size": 43.4, "mean_absolute_difference_in_changes_between_members_as_percent_of_their_mean_size": 8.7}, "LC-ωPBE-D3(BJ) against ωB97M-V": {"on_each_member's_sign": {"agree": 2, "disagree": 0}, "on_each_pair's_order": {"agree": 1, "disagree": 0}, "mean_difference": -2.65, "mean_absolute_difference_as_percent_of_the_mean_size": 13.9, "mean_absolute_difference_in_changes_between_members_as_percent_of_their_mean_size": 0.8}, "CCSD(T) against ωB97M-V": {"on_each_member's_sign": {"agree": 2, "disagree": 0}, "on_each_pair's_order": {"agree": 1, "disagree": 0}, "mean_difference": 3.15, "mean_absolute_difference_as_percent_of_the_mean_size": 16.6, "mean_absolute_difference_in_changes_between_members_as_percent_of_their_mean_size": 2.9}, "ωB97M-V in C-PCM against ωB97M-V": {"on_each_member's_sign": {"agree": 1, "disagree": 0, "too_close_to_tell": 1}, "on_each_pair's_order": {"agree": 1, "disagree": 0}, "mean_difference": 3.35, "mean_absolute_difference_as_percent_of_the_mean_size": 17.6, "mean_absolute_difference_in_changes_between_members_as_percent_of_their_mean_size": 0.8}}}, {"quantity": "the free energy of the whole reaction with the neutral reagent, between separate molecules with no explicit water at 25 °C, in kJ/mol", "methods_and_checks": ["Each cluster is a free molecule, whose name gives the bond that breaks after a dash, or as atoms 1 and 2 of its SMILES, and one step's rate isn't a film's etch rate. The functionals' values are def2-TZVPD single points by PySCF 2.15.1, in SMD water unless another continuum is named, on B3LYP-D4's structures, which a learned potential proposed, and with B3LYP-D4's vibrations. Any CCSD(T) is Psi4 1.11's DLPNO, with MP2's correction to the basis limit and ωB97M-V's solvation. The separate reactants are the cluster alone, and the etchant with its waters, each at 1 mol/L but for water, which is pure.", "Against eight measured equilibria, ωB97M-V's net reactions are 28 kJ/mol (109%) too favourable for the four in which HF replaces a borate's OH, and 6 (47%) off on average for the rest."], "members": [{"member": "Si(OH)₃–NH₂", "ωB97M-V": -37.0, "PBE0-D3(BJ)": -35.3, "r²SCAN-D4": -38.9, "LC-ωPBE-D3(BJ)": -35.6, "CCSD(T)": -39.1, "ωB97M-V in C-PCM": -44.4}, {"member": "Si(OH)₃–NHSiH₃", "ωB97M-V": -30.0, "PBE0-D3(BJ)": -28.2, "r²SCAN-D4": -32.0, "LC-ωPBE-D3(BJ)": -28.0, "CCSD(T)": -30.6, "ωB97M-V in C-PCM": -35.9}], "agreement": {"margin": 4.0, "all methods": {"on_each_member's_sign": {"agree": 2, "disagree": 0}, "on_each_pair's_order": {"agree": 1, "disagree": 0}}, "PBE0-D3(BJ) against ωB97M-V": {"on_each_member's_sign": {"agree": 2, "disagree": 0}, "on_each_pair's_order": {"agree": 1, "disagree": 0}, "mean_difference": 1.75, "mean_absolute_difference_as_percent_of_the_mean_size": 5.2, "mean_absolute_difference_in_changes_between_members_as_percent_of_their_mean_size": 1.4}, "r²SCAN-D4 against ωB97M-V": {"on_each_member's_sign": {"agree": 2, "disagree": 0}, "on_each_pair's_order": {"agree": 1, "disagree": 0}, "mean_difference": -1.95, "mean_absolute_difference_as_percent_of_the_mean_size": 5.8, "mean_absolute_difference_in_changes_between_members_as_percent_of_their_mean_size": 1.4}, "LC-ωPBE-D3(BJ) against ωB97M-V": {"on_each_member's_sign": {"agree": 2, "disagree": 0}, "on_each_pair's_order": {"agree": 1, "disagree": 0}, "mean_difference": 1.7, "mean_absolute_difference_as_percent_of_the_mean_size": 5.1, "mean_absolute_difference_in_changes_between_members_as_percent_of_their_mean_size": 8.6}, "CCSD(T) against ωB97M-V": {"on_each_member's_sign": {"agree": 2, "disagree": 0}, "on_each_pair's_order": {"agree": 1, "disagree": 0}, "mean_difference": -1.35, "mean_absolute_difference_as_percent_of_the_mean_size": 4.0, "mean_absolute_difference_in_changes_between_members_as_percent_of_their_mean_size": 21.4}, "ωB97M-V in C-PCM against ωB97M-V": {"on_each_member's_sign": {"agree": 2, "disagree": 0}, "on_each_pair's_order": {"agree": 1, "disagree": 0}, "mean_difference": -6.65, "mean_absolute_difference_as_percent_of_the_mean_size": 19.9, "mean_absolute_difference_in_changes_between_members_as_percent_of_their_mean_size": 21.4}}}]}